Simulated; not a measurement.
{"formula": "ScMn2Ga5", "space_group": "I4/mmm", "property": "core-level shift in X-ray photoemission", "of": {"line": "Sc 2p", "reference": "scandium, in space group 194"}, "method": {"name": "r²SCAN without spin–orbit coupling, with a core electron lifted to the Fermi level on one atom in a supercell of 64 atoms, and the valence electrons relaxed (ΔSCF). Our own script subtracts the reference crystal's result", "program": "VASP 6.6.1", "known_error": "Our only tests on magnets were ten lines of Fe, Co, Ni, NiO, Co₃Sn₂S₂, CuBi₂O₄ and VN (to which r²SCAN gives moments), of which divalent Cu's lay 1.5 eV below the measured one, and the others from 0.7 below to 0.4 above, while in ionic oxides without moments most lines were about 1 eV too high."}, "notes": ["A positive shift is a higher binding energy than the reference's. The initial-state part is from the level's depth in the ground state, and the screening part is positive where the hole is screened less well than in the reference. Satellites, vibrations and surfaces are left out.", "The level's depth is from the crystal's own cell, and the screening part from two runs of the supercell with the same settings, with the hole and without. There the hole's atom is a species of its own, and the others may have softer PAW files.", "The reference was calculated at its measured structure.", "The remaining notes are on the crystal's structure and ground state.", "r²SCAN can give a metal moments that are too large, or that the real one lacks, and can choose the wrong order."], "structure": {"cell": {"a": 3.974, "c": 15.739}, "sites": [["Sc", "2a", 0, 0, 0], ["Mn", "4e", 0, 0, 0.2416], ["Ga", "2b", 0, 0, 0.5], ["Ga", "8g", 0, 0.5, 0.1354]], "relaxed_in": "r²SCAN", "starting_structure": "a calculated one from the Alexandria database"}, "values": {"binding_energy_from_the_fermi_level_eV": 398.26, "binding_energy_shift_eV": -0.04, "initial_state_part_eV": -0.27, "screening_part_eV": 0.24, "counted_from": "the Fermi level", "reference_counted_from": "the Fermi level"}, "ground_state": {"method": "r²SCAN", "program": "our DFT code", "energy_above_hull_meV_per_atom": 6, "magnetic_order": "antiferromagnetic"}, "notes_on_the_results": {"notes": ["The spins were started in the crystal's antiferromagnetic order. The reference, scandium, is calculated with no moments allowed, so any shift includes what the moments themselves do."]}, "run_times": {"this_property": ["VASP, r²SCAN ground state with its core levels, 2 runs: 26 s (2 atoms, 5,200 k-points) and 2.0 h (16 atoms, 392 k-points, spin-polarised) on 16 vCPUs (AMD EPYC).", "VASP, r²SCAN ΔSCF core-level binding energy from a ground state and a core-hole run, 2 runs: 11 min (36 atoms, 48 k-points) and 29 min (64 atoms, 32 k-points, spin-polarised) on 16 vCPUs.", "Together these used 43 vCPU-hours.", "Its runs, timed or not, include those on its reference."]}}